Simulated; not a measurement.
{"formula": "SmCo4B4", "space_group": "P4_2/n", "property": "magnetic moments under pressure", "method": {"name": "r²SCAN, from cells of slightly less and more volume with the shape and atoms relaxed, at 0 K", "program": "our DFT code", "known_error": "In our tests of r²SCAN on three strongly magnetic metals, the net moment's fall with pressure was within 12% of the measured one in two of them, but three times too small in YFe₂, and in 29 crystals whose d ln m/d ln V was 1 or more, another meta-GGA found no magnetic order in half, and typically differed by a factor of two in the rest; none of those tests used our PAW files with 4f in the core."}, "notes": ["The remaining notes are on the crystal's structure and ground state.", "Sm is calculated as trivalent, with its 4f electrons held in the core, so their moment and levels are left out. Its PAW file is pslibrary's, regenerated with an added f projector that was set by agreement with VASP."], "caution": "The crystal's structure or ground state is in some doubt; see the notes after the results.", "structure": {"origin_choice": 2, "cell": {"a": 6.981, "c": 3.768}, "sites": [["Sm", "2a", 0.25, 0.25, 0.25], ["Co", "8g", 0.1083, 0.6342, 0.1439], ["B", "8g", 0.0467, 0.9119, 0.1469]], "relaxed_in": "r²SCAN", "starting_structure": "a calculated one from the Materials Project"}, "values": {"log_moment_slope_with_log_volume": 20.2, "hydrostatic_bulk_modulus_GPa": 204}, "ground_state": {"method": "r²SCAN", "program": "our DFT code", "energy_above_hull_meV_per_atom": 0, "magnetic_order_without_4f_moments": "antiferromagnetic", "kind_of_order_is_decided_in_this_method": false}, "notes_on_the_results": {"notes": ["With 2% less and more volume (steps of 0.02 in ln V), and the shape and atoms relaxed, in the same magnetic order, the pressure changes by +4.25 and −3.89 GPa, which is a bulk modulus of 204 GPa. Each 1% of volume changes a by 0.38% and c by 0.24%.", "The integral of the spin density's size, which is 0.19 μB per atom, changes by −47.07% when squeezed and by +33.81% when stretched, so d ln m/d ln V is 20.22.", "The remaining notes are on the crystal's structure and ground state.", "One compound that might be among its lowest competing phases, Sm₁₁Co₄₀B₄₀ (from the Materials Project, space group P-42_1c, with 182 atoms in its primitive cell), went uncalculated, so the energy above the hull may be too low.", "Learned potentials relaxed some other structures of this formula and put them higher, and DFT didn't calculate them, so one may still be lower.", "The magnetic order is undecided, since the lowest states are too close to rank with confidence. DFT often gives a metal weak moments, outside its 4f shells, that the real one lacks, so this one's may not be real. In the real crystal, ordered 4f spins can induce such weak moments, and set their order."]}, "run_times": {"this_property": ["Our DFT code, r²SCAN relaxation in a fixed cell, 8 runs (36 atoms, 256 k-points, spin-polarised): from 3.1 min (2 steps) to 5.4 min (4 steps) on 16 vCPUs (AMD EPYC), summing to 36 min."]}}